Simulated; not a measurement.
{"subject": "A step of wet etching: the Si–O bond of SiH₂(GeH₃)–OH, attacked in water by HF with H₃O⁺, with 3 further water molecules", "context": "The cluster is a free molecule that stands for one site of SiGe, with no lattice to hold it. The etchant is met in acidified HF. Clusters and etchants are crossed systematically, so this needn't be a workable etch, and one step's rate isn't a film's etch rate.", "cluster_smiles": "[GeH3][SiH2:1][OH:2]", "etchant_smiles": "[FH:3].[OH3+]", "numbered_atoms": "1 is the centre, 2 leaves it, and 3 or an atom like it attacks. Protons on N, O, S and halogens are free to move, so the names are of the starting forms.", "total_charge": 1, "method": {"search": "A learned potential (OrbMol-v2), with a correction for the solvent that we fitted to DFT, searched at random for the complexes, intermediates and saddles, with protons passing directly or by way of the other molecules. It kept only paths on which the named etchant breaks the named bond, though a water may bind the centre too, and which leave the cluster's other bonds whole. So an attack by another of the molecules, on another bond or on a capping group may be faster. Most of that search ran on a quicker network that we taught to copy the potential, which then refined the lowest. All structures are closed shells, so no path by way of radicals, or of the solid's own electrons and holes, was searched.", "structures_and_vibrations": "B3LYP-D4 in PySCF, in a C-PCM continuum of water with SMD's radii (but at least 2 Å for metals), then converged the lowest candidates, followed each saddle downhill to both its ends by relaxations in short steps, and gave the vibrations, by differences of its forces. Its basis is def2-SVP on H to F, and def2-TZVP on heavier atoms without the main groups' f functions, with diffuse functions on N, chalcogens and halogens. Every structure, vibration and energy here is from DFT or beyond. ", "energies": "Final energies are single points by PySCF, in the def2-TZVPD basis with density fitting, in SMD's continuum of water at 25 °C, with SMD18's radii for Br and I and at least 2 Å for each metal. Elements past Kr have def2's scalar-relativistic core potentials, and there is no other relativity, no spin–orbit coupling and no counterpoise correction. The second continuum is C-PCM, with 1.2 times the van der Waals radii (1.32 Å for H, and at least 2.4 Å for metals) and no surface tensions. The values in a vacuum are on the same structures. There most ions with two or more negative charges don't bind their last electrons, which only the basis holds in. CCSD(T) is a composite estimate of its basis limit in a vacuum, with ωB97M-V's solvation energy added: Hartree–Fock in quadruple zeta, MP2's correlation extrapolated from triple and quadruple zeta (both by PySCF), and Psi4's DLPNO-CCSD(T) less its local MP2 in triple zeta, with its normal cut-offs, but for a tight one on pairs and looser ones on triples. The bases are jun-cc-pV(n+d)Z for H, B to F and Al to Cl, cc-pwCVnZ for the d block, and aug-cc-pwCVnZ less its highest diffuse shell for the heavier p block, with core potentials from Cu on. The d block's outer cores and the heavier p block's d shells are correlated, and other cores are frozen. On 14 small reactions of ours, the local approximation was 0.014 eV (0.6% of their mean size) from canonical CCSD(T) on average, and at most 0.04 eV (3%), and bound every complex a little too weakly.", "charges_and_bond_orders": "Charges, Wiberg's bond orders (both in intrinsic atomic orbitals) and frontier levels are ωB97M-V's in SMD. Atoms are numbered by their lines in that point's own structure, and angles are in degrees.", "free_energies": "A free energy adds to each method's energy the zero-point and thermal terms of a rigid rotor and harmonic oscillator, with Grimme's free-rotor entropy for soft modes, at 1 mol/L. Each state is the lowest arrangement that was found for it, with no symmetry number or entropy of conformers, so values are for one bond. Changes of conformer and of hydrogen bonds, the moves of protons away from an intermediate's centre or within the reactants' and products' complexes, and a metal's uptake of water are all taken to be fast.", "barriers_and_rates": "The barrier is the largest rise in free energy along the path, from the separate reactants, their complex, or any intermediate that is reached before that rise's top. B3LYP-D4, with estimated thermal terms, judges which minima off the path are so reached. But where such a minimum seemed deep enough to raise the barrier, and its way in lay within about 30 kJ/mol of that top, ωB97M-V at 25 °C settles it for all methods. Every method's barrier is along the path that is lowest by ωB97M-V, which needn't be its own lowest. Rates are Eyring's, with no tunnelling or recrossing. The continuum is that of pure water at 25 °C at every temperature, which is a rough stand-in for a hot or concentrated bath, and its own entropy is counted in the energy. Bringing molecules together costs a gas's entropy here, so a barrier from the separate reactants probably grows too fast with temperature, by roughly 15 kJ/mol in 100 K, and these rates give no reliable activation energy."}, "known_errors": "These calculations missed their check against measurements, in every method. On 31 measured rates of molecules in water, ωB97M-V's barriers are 13 kJ/mol (17%) off on average, which is over a hundredfold in rate. It orders 49 of 53 clearly different pairs of molecules' rates rightly, but its differences are about as far off as the measured ones are large. Against 19 etch rates of Si, Ge and their compounds, each taken as one site's barrier, it's 27 kJ/mol (30%) off, and orders only 16 of 21 clear pairs rightly, so it doesn't predict selectivities. Its 22 activation energies are 30 kJ/mol (51%) too low on average. No molecule tested an oxidation, fluoride's attack on Si, or any bond of Si or Ge but Si–O, and nothing tested HfO₂, ZrO₂, a low-k film or any III–V compound but AlN. For Si–O bonds, ωB97M-V's barriers are 13 kJ/mol (19%) too high on average for four methylsiloxanes with H₃O⁺ and OH⁻, but 30 (30%) too low against six etch rates of silica. In our own tests, three new searches in place of the one, with an earlier and less thorough way of following them up, moved 102 barriers by 4 kJ/mol (6%) on average, 13 of them by over 10, and by at most 26. Converging and vibrating the structures again in a triple-zeta basis on every atom moved 21 smaller cases' barriers by 1.2 kJ/mol (1.4%) on average, and by at most 4. The forces leave out the grid's response. Adding it, on a finer grid, moved 34 structures' free energies by 0.3 kJ/mol on average (0.4% of a typical barrier), and by at most 3.", "separate_reactants": {"about": "The zero of every level is the cluster alone at 1 mol/L, and the etchant together with its waters at 1 mol/L, each in the continuum. That leaves out the coming together of HF and H₃O⁺ from a dilute bath, whose free energy is +21 kJ/mol by ωB97M-V at 1 mol/L, from three waters round each.", "cluster": {"centre": "Si2", "centre's_charge": 0.92, "centre's_neighbours": [{"atoms": "Si2–O1", "group": "OH, which leaves", "length_ang": 1.669, "bond_order": 0.75, "charge": -0.91, "hydrogen_bonds_accepted": 0}, {"atoms": "Si2–Ge3", "group": "GeH₃", "length_ang": 2.392, "bond_order": 0.96, "charge": 0.18, "angle_from_the_leaving_atom": 112}, {"atoms": "Si2–H5", "group": "H", "length_ang": 1.482, "bond_order": 0.93, "charge": -0.16, "angle_from_the_leaving_atom": 105}, {"atoms": "Si2–H6", "group": "H", "length_ang": 1.488, "bond_order": 0.9, "charge": -0.18, "angle_from_the_leaving_atom": 110}], "highest_filled_eV": -9.682, "lowest_empty_eV": 0.951}, "etchant_with_its_waters": {"molecules": "HF + H₃O⁺ + 3 H₂O", "highest_filled_eV": -12.274, "imaginary_modes_counted_as_real_per_cm": ["30i"]}}, "mechanism": "associative: the centre takes a new group, and the bond breaks afterwards", "lowest_path_found": [{"point": "the reactants' complex", "molecules": "GeSiH₆O + HF + H₃O⁺ + 3 H₂O", "free_energy_at_25_C_kJ_per_mol": {"ωB97M-V": 25.1, "PBE0-D3(BJ)": 23.0, "r²SCAN-D4": 25.6, "LC-ωPBE-D3(BJ)": 27.9, "ωB97M-V in C-PCM": 33.0}, "energy_without_thermal_terms_by_ωB97M-V_kJ_per_mol": -38.4, "centre": "Si2", "centre's_charge": 0.9, "centre's_neighbours": [{"atoms": "Si2–O3", "group": "OH, which leaves", "length_ang": 1.68, "bond_order": 0.71, "charge": -0.87, "hydrogen_bonds_accepted": 1}, {"atoms": "Si2–Ge1", "group": "GeH₃", "length_ang": 2.392, "bond_order": 0.96, "charge": 0.19, "angle_from_the_leaving_atom": 111}, {"atoms": "Si2–H12", "group": "H", "length_ang": 1.485, "bond_order": 0.92, "charge": -0.16, "angle_from_the_leaving_atom": 109}, {"atoms": "Si2–H13", "group": "H", "length_ang": 1.481, "bond_order": 0.94, "charge": -0.15, "angle_from_the_leaving_atom": 105}]}, {"point": "saddle 1", "what": "Between the two ends of its descents, Si2–F4 forms, H14 moves from F4 to O8, H15 moves from O8 to O5 and H20 moves from O6 to O3.", "unstable_mode_per_cm": "245i", "that_mode_mostly_changes": ["F4–H14", "O3–H20", "Si2–F4", "O8–H14", "O6–H20"], "free_energy_at_25_C_kJ_per_mol": {"ωB97M-V": 45.9, "PBE0-D3(BJ)": 46.9, "r²SCAN-D4": 45.8, "LC-ωPBE-D3(BJ)": 45.5, "ωB97M-V in C-PCM": 53.1}, "energy_without_thermal_terms_by_ωB97M-V_kJ_per_mol": -10.3, "centre": "Si2", "centre's_charge": 0.88, "centre's_neighbours": [{"atoms": "Si2–O3", "group": "OH, which leaves", "length_ang": 1.774, "bond_order": 0.55, "charge": -0.82, "hydrogen_bonds_accepted": 1}, {"atoms": "Si2–Ge1", "group": "GeH₃", "length_ang": 2.389, "bond_order": 0.96, "charge": 0.18, "angle_from_the_leaving_atom": 102}, {"atoms": "Si2–F4", "group": "F", "length_ang": 2.207, "bond_order": 0.2, "charge": -0.6, "hydrogen_bonds_accepted": 1, "angle_from_the_leaving_atom": 175}, {"atoms": "Si2–H12", "group": "H", "length_ang": 1.476, "bond_order": 0.93, "charge": -0.15, "angle_from_the_leaving_atom": 100}, {"atoms": "Si2–H13", "group": "H", "length_ang": 1.473, "bond_order": 0.93, "charge": -0.16, "angle_from_the_leaving_atom": 94}], "other_changing_bonds": [{"atoms": "O3–H20", "length_ang": 1.322, "bond_order": 0.32}, {"atoms": "F4–H14", "length_ang": 1.192, "bond_order": 0.36}, {"atoms": "O5–H15", "length_ang": 1.559, "bond_order": 0.17}, {"atoms": "O6–H20", "length_ang": 1.117, "bond_order": 0.51}, {"atoms": "O8–H14", "length_ang": 1.159, "bond_order": 0.47}, {"atoms": "O8–H15", "length_ang": 1.023, "bond_order": 0.66}], "other_imaginary_modes_counted_as_real_per_cm": ["23i"]}, {"point": "intermediate 1", "what": "an adduct", "molecules": "GeSiH₇OF + H₃O⁺ + 3 H₂O", "free_energy_at_25_C_kJ_per_mol": {"ωB97M-V": 1.5, "PBE0-D3(BJ)": 11.0, "r²SCAN-D4": 13.7, "LC-ωPBE-D3(BJ)": 8.5, "ωB97M-V in C-PCM": 10.0}, "energy_without_thermal_terms_by_ωB97M-V_kJ_per_mol": -61.4, "centre": "Si2", "centre's_charge": 0.94, "centre's_neighbours": [{"atoms": "Si2–O3", "group": "OH₂, which leaves", "length_ang": 2.332, "bond_order": 0.2, "charge": -0.75, "hydrogen_bonds_accepted": 0}, {"atoms": "Si2–Ge1", "group": "GeH₃", "length_ang": 2.391, "bond_order": 0.96, "charge": 0.18, "angle_from_the_leaving_atom": 85}, {"atoms": "Si2–F4", "group": "F", "length_ang": 1.685, "bond_order": 0.52, "charge": -0.64, "hydrogen_bonds_accepted": 0, "angle_from_the_leaving_atom": 175}, {"atoms": "Si2–H12", "group": "H", "length_ang": 1.477, "bond_order": 0.92, "charge": -0.17, "angle_from_the_leaving_atom": 78}, {"atoms": "Si2–H13", "group": "H", "length_ang": 1.477, "bond_order": 0.92, "charge": -0.17, "angle_from_the_leaving_atom": 78}], "imaginary_modes_counted_as_real_per_cm": ["17i"]}, {"point": "held point 1", "what": "No lower saddle was found for this part, in which Si2–O3 breaks. In its place this is the structure relaxed with Si2–O3 held apart, from which DFT falls to the bonded side when it's let go.", "force_left_on_that_bond_eV_per_ang": 0.07, "free_energy_at_25_C_kJ_per_mol": {"ωB97M-V": 9.3, "PBE0-D3(BJ)": 17.5, "r²SCAN-D4": 20.4, "LC-ωPBE-D3(BJ)": 14.9, "ωB97M-V in C-PCM": 21.9}, "energy_without_thermal_terms_by_ωB97M-V_kJ_per_mol": -49.5, "centre": "Si2", "centre's_charge": 0.95, "centre's_neighbours": [{"atoms": "Si2–O3", "group": "OH₂, which leaves", "length_ang": 3.368, "bond_order": 0.03, "charge": -0.83, "hydrogen_bonds_accepted": 0}, {"atoms": "Si2–Ge1", "group": "GeH₃", "length_ang": 2.393, "bond_order": 0.97, "charge": 0.19, "angle_from_the_leaving_atom": 82}, {"atoms": "Si2–F4", "group": "F", "length_ang": 1.645, "bond_order": 0.59, "charge": -0.6, "hydrogen_bonds_accepted": 0, "angle_from_the_leaving_atom": 170}, {"atoms": "Si2–H12", "group": "H", "length_ang": 1.48, "bond_order": 0.92, "charge": -0.16, "angle_from_the_leaving_atom": 66}, {"atoms": "Si2–H13", "group": "H", "length_ang": 1.481, "bond_order": 0.92, "charge": -0.16, "angle_from_the_leaving_atom": 74}]}, {"point": "the products' complex", "molecules": "GeSiH₅F + H₃O⁺ + 4 H₂O", "free_energy_at_25_C_kJ_per_mol": {"ωB97M-V": -3.4, "PBE0-D3(BJ)": 4.0, "r²SCAN-D4": 6.0, "LC-ωPBE-D3(BJ)": 2.4, "ωB97M-V in C-PCM": -0.9}, "energy_without_thermal_terms_by_ωB97M-V_kJ_per_mol": -60.7, "centre": "Si2", "centre's_charge": 0.94, "centre's_neighbours": [{"atoms": "Si2–O3", "group": "OH₂, which leaves", "length_ang": 2.708, "bond_order": 0.1, "charge": -0.7, "hydrogen_bonds_accepted": 1}, {"atoms": "Si2–Ge1", "group": "GeH₃", "length_ang": 2.391, "bond_order": 0.97, "charge": 0.19}, {"atoms": "Si2–F4", "group": "F", "length_ang": 1.658, "bond_order": 0.56, "charge": -0.62, "hydrogen_bonds_accepted": 0}, {"atoms": "Si2–H12", "group": "H", "length_ang": 1.478, "bond_order": 0.92, "charge": -0.16}, {"atoms": "Si2–H13", "group": "H", "length_ang": 1.477, "bond_order": 0.92, "charge": -0.16}], "imaginary_modes_counted_as_real_per_cm": ["19i"]}], "barrier": {"at_25_C_kJ_per_mol": {"ωB97M-V": 45.9, "PBE0-D3(BJ)": 46.9, "r²SCAN-D4": 45.8, "LC-ωPBE-D3(BJ)": 45.5, "ωB97M-V in C-PCM": 53.1}, "range_over_the_methods_kJ_per_mol": 7.6, "that_range_as_percent_of_ωB97M-V's_barrier": 17, "by_ωB97M-V_it_runs": "from the separate reactants to saddle 1", "its_parts_by_ωB97M-V_kJ_per_mol": {"energy_in_a_vacuum": -14.8, "the_continuum": 4.5, "zero_point_energy": 5.1, "thermal_enthalpy": 0.4, "minus_T_times_entropy": 50.7}, "the_same_rise_by_the_structures'_B3LYP-D4_kJ_per_mol": 49.6}, "rates": [{"celsius": 25, "barrier_by_ωB97M-V_kJ_per_mol": 45.9, "log10_of_the_rate_per_second_with_1_mol_per_L_of_etchant_with_its_parts_together": {"ωB97M-V": 4.7, "PBE0-D3(BJ)": 4.6, "r²SCAN-D4": 4.8, "LC-ωPBE-D3(BJ)": 4.8, "ωB97M-V in C-PCM": 3.5}}, {"celsius": 80, "barrier_by_ωB97M-V_kJ_per_mol": 55.8, "log10_of_the_rate_per_second_with_1_mol_per_L_of_etchant_with_its_parts_together": {"ωB97M-V": 4.6, "PBE0-D3(BJ)": 4.5, "r²SCAN-D4": 4.6, "LC-ωPBE-D3(BJ)": 4.7, "ωB97M-V in C-PCM": 3.5}}], "net_reaction": {"about": "That bond's reaction with the neutral reagent, between separate molecules in the continuum with no explicit water, each at 1 mol/L but for water, which is pure. Against eight measured equilibria, ωB97M-V's net reactions are 28 kJ/mol (109%) too favourable for the four in which HF replaces a borate's OH, and 6 (47%) off on average for the rest. Against the NBS tables (Wagman et al., J. Phys. Chem. Ref. Data 11, Suppl. 2, 1982), ωB97M-V in SMD hydrates a lone HF 14 kJ/mol (43%) too weakly, and a water 4 kJ/mol (16%) too strongly, which by itself makes the side with HF too high.", "smiles": "F + O[SiH2][GeH3] >> F[SiH2][GeH3] + O", "free_energy_at_25_C_kJ_per_mol": {"ωB97M-V": -31.9, "PBE0-D3(BJ)": -29.4, "r²SCAN-D4": -32.2, "LC-ωPBE-D3(BJ)": -30.7, "CCSD(T)": -31.5, "ωB97M-V in C-PCM": -28.1}, "energy_without_thermal_terms_by_ωB97M-V_kJ_per_mol": -41.3}, "other_saddles_or_held_points": {"about": "These are the structures' own B3LYP-D4 energies, with no thermal terms, above the reactants' complex. None is on the paths above.", "list": [{"between": ["the reactants' complex", "an adduct"], "is_a_saddle": true, "energy_kJ_per_mol": 41.4, "changing_bonds_ang": ["Si–F 2.10", "F–H 1.28", "O–H 1.10"]}, {"between": ["intermediate 1", "an adduct"], "is_a_saddle": true, "energy_kJ_per_mol": 57.1, "changing_bonds_ang": ["O–H 1.25", "O–H 1.17"]}]}, "starts_in_the_search": 9640, "series": ["Si–OH, with H or GeH₃ on the centre, in which what changes is the number of GeH₃ groups on the centre", "SiH₂(GeH₃)–OH with each etchant"], "structures_ang": {"the separate cluster": ["O 0.333 -1.542 1.382", "Si -0.451 -0.952 0.032", "Ge 0.114 1.328 -0.421", "H 1.301 -1.498 1.406", "H -1.893 -1.094 0.346", "H -0.136 -1.789 -1.157", "H 1.632 1.480 -0.653", "H -0.284 2.247 0.753", "H -0.616 1.819 -1.689"], "the reactants' complex": ["Ge 0.989 -3.000 -0.873", "Si -1.319 -2.376 -0.782", "O -1.481 -0.710 -0.648", "F -0.056 0.818 -2.271", "O 1.657 0.273 1.371", "O -1.034 3.097 0.853", "O -0.922 0.574 1.513", "O 1.109 2.121 -0.647", "H 1.137 -4.524 -1.055", "H 1.697 -2.295 -2.048", "H 1.714 -2.604 0.431", "H -2.036 -2.844 -1.996", "H -1.987 -2.920 0.423", "H -1.011 -0.152 -1.320", "H 0.472 1.398 -1.567", "H 1.901 -0.632 1.108", "H 2.216 0.486 2.137", "H -1.047 1.561 1.310", "H -1.832 3.393 0.384", "H -0.900 3.739 1.571", "H -1.217 0.059 0.679", "H 0.082 0.428 1.568", "H 0.410 2.622 -0.166", "H 1.457 1.488 0.024"], "saddle 1": ["Ge -0.768 2.064 0.379", "Si 1.301 1.260 -0.503", "O 0.910 1.050 -2.221", "F 1.907 1.350 1.617", "O 0.279 -2.278 1.335", "O -0.552 -0.796 -2.851", "O -1.620 -1.534 -0.587", "O 1.001 -0.379 2.926", "H -0.575 3.343 1.221", "H -1.422 1.002 1.291", "H -1.775 2.385 -0.750", "H 2.412 2.224 -0.621", "H 1.645 -0.157 -0.291", "H 1.443 0.481 2.288", "H 0.676 -1.126 2.307", "H -0.402 -2.025 0.669", "H 0.684 1.847 -2.730", "H -0.092 -3.039 1.807", "H -0.991 -1.120 -1.994", "H 0.129 0.050 -2.591", "H -2.110 -0.785 -0.206", "H -0.019 -1.532 -3.202", "H 0.220 -0.045 3.399", "H -2.280 -2.240 -0.693"], "intermediate 1": ["Ge 1.688 1.086 0.196", "Si 2.788 -0.926 -0.480", "O 0.660 -1.875 -0.396", "F 4.378 -0.381 -0.596", "O -1.162 -0.491 -2.020", "O -2.280 0.092 0.259", "O -1.886 2.574 0.731", "O -0.844 -1.313 1.915", "H 0.620 1.522 -0.830", "H 2.694 2.251 0.344", "H 0.977 0.912 1.555", "H 2.596 -1.380 -1.872", "H 2.973 -1.976 0.543", "H 0.197 -1.778 0.465", "H -2.132 1.095 0.443", "H -1.716 -0.893 -2.709", "H 0.046 -1.471 -1.047", "H -1.886 -0.117 -0.653", "H -0.737 0.279 -2.434", "H -1.753 -0.439 0.944", "H -1.028 2.826 0.349", "H -2.536 3.152 0.297", "H -0.346 -0.769 2.548", "H -1.312 -1.978 2.447"], "held point 1": ["Ge -0.865 1.778 -0.472", "Si 1.168 2.973 -0.066", "O 2.460 -0.131 -0.265", "F 0.763 4.544 0.199", "O -0.478 -2.171 0.493", "O 0.766 -0.495 2.032", "O 0.708 -1.836 -1.792", "O -2.946 -1.476 0.410", "H -1.438 1.212 0.841", "H -1.900 2.746 -1.079", "H -0.639 0.620 -1.458", "H 1.887 2.545 1.155", "H 2.080 2.992 -1.233", "H 1.936 -0.684 -0.876", "H -1.466 -1.895 0.431", "H -0.010 -1.528 1.128", "H -3.001 -0.512 0.302", "H -3.427 -1.845 -0.349", "H 1.984 -0.212 0.583", "H 0.219 0.282 2.238", "H 1.075 -0.836 2.887", "H 1.008 -2.646 -2.236", "H -0.050 -2.062 -0.423", "H 0.168 -1.362 -2.447"], "the products' complex": ["Ge 1.779 -0.175 1.194", "Si 1.156 -2.367 0.471", "O -1.251 -1.201 0.050", "F 2.565 -3.229 0.624", "O -1.503 2.474 -0.317", "O 1.644 0.428 -2.560", "O -0.829 0.511 -1.810", "O -2.109 0.750 1.777", "H 2.287 -0.243 2.649", "H 0.640 0.851 1.117", "H 2.947 0.329 0.317", "H 0.221 -3.092 1.356", "H 0.830 -2.512 -0.962", "H -1.615 -0.606 0.751", "H -1.723 1.968 0.501", "H -1.039 1.366 -1.276", "H -1.927 -1.877 -0.112", "H -0.775 3.065 -0.068", "H 1.828 1.037 -3.294", "H 2.277 0.671 -1.865", "H 0.156 0.509 -2.078", "H -0.987 -0.249 -1.140", "H -3.022 0.752 2.109", "H -1.551 0.840 2.567"]}, "run_times": ["search by a learned potential (OrbMol-v2) plus a model of solvation (24 atoms): 553 s on 32 vCPUs (AMD EPYC).", "convergence of saddles, with the descents to their ends, by B3LYP-D4 in C-PCM water, in PySCF, 4 runs (24 atoms): 297 to 640 s each on 8 vCPUs (AMD EPYC).", "relaxation of the lowest candidates by B3LYP-D4 in C-PCM water, in PySCF, 3 runs (24 atoms): 293 to 347 s each on 8 vCPUs (AMD EPYC).", "vibrations by B3LYP-D4 in C-PCM water, in PySCF, 5 runs (24 atoms): 322 to 1,028 s each on 16 vCPUs (AMD EPYC).", "def2-TZVPD single points in PySCF, in four functionals in SMD water, and in ωB97M-V also in C-PCM and a vacuum, 12 runs (2 to 24 atoms): 11 to 749 s each on 4 vCPUs (AMD EPYC, Intel Xeon).", "search by a learned potential (OrbMol-v2) plus a model of solvation, 4 runs (2 to 9 atoms): 10 to 30 s each on 4 vCPUs (AMD EPYC).", "relaxation of the lowest candidates by B3LYP-D4 in C-PCM water, in PySCF, 5 runs (2 to 15 atoms): 12 to 165 s each on 4 vCPUs (AMD EPYC, Intel Xeon).", "vibrations by B3LYP-D4 in C-PCM water, in PySCF, 5 runs (2 to 15 atoms): 7 to 311 s each on 4 vCPUs (AMD EPYC).", "search by a learned potential (OrbMol-v2) plus a model of solvation (15 atoms): 392 s on 16 vCPUs (AMD EPYC)."]}